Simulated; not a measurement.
{"material": "CaPtSi", "space_group": "P2_13 (198)", "method": "Plane-wave PAW DFT in our DFT code, on a perfect, fully ordered crystal, which may really be disordered, or stable only at another pressure or temperature. The main method, r²SCAN, relaxed it at 0 K within its space group, and searched its primitive cell for a lower electronic or magnetic state. Its Fermi surface is in r²SCAN, PBEsol, LAK (the meta-GGA of Lebeda, Aschebrock and Kümmel), HSE06 and r²SCAN with spin–orbit coupling, all from that structure and any moments, with no further search. Spin–orbit coupling is left out unless it's named. The interpolated bands were cut into sheets at a row of energies, for a thermal mean at 295 K, and Chambers's formula was summed over the electrons' semiclassical orbits on them, without magnetic breakdown. Except in any section on phonons, the scattering isn't calculated. Every state is assumed to have either the same mean free path λ or the same relaxation time, whose size then cancels from the weak-field Hall coefficient.", "definitions": "The Hall tensor R is that of E = (R B) × J, and is negative for electrons. Its mean is a third of its trace. The Hall density is 1/|eR|, from that mean, and counts the carriers only for a single round pocket. ρλ is the resistivity times an equal path, and its mean is that of the mean conductivity. The Hall mobility is the size of the mean R over the mean resistivity, so in an anisotropic metal it mixes directions. It's left out where the anisotropy is extreme, or puts it above the mobility for every choice of axes. The ballistic conductance is per area of the named plane. x lies along a, y in the plane of a and b, and z at right angles to both.", "tests": "Our tests, as shares of a Hall tensor's largest component (or of 0.5e-10 m³/C, if that is more), for assumed scattering: in the main method, finer meshes and sheets moved about 4,000 metals' tensors at 0 K by a median 0.3%, about one in 100 by over 10%, and the worst by 56%. Our own sum over the triangles stands in for the orbits where the usual sheets failed, where ρλ differs over tenfold between directions, or where the tensors at 0 and 295 K lie very far apart. In PBEsol, VASP with BoltzTraP2 repeated 131 cells of up to 8 atoms within a median 2.5% for equal paths and 5% for equal times, though a tenth were over about 20% off, and the worst 73%. The finer settings moved the mean transverse magnetoresistance at 100 T nm by a median 0.3% of itself and up to 20%, where it's over 0.001%. HSE06's k-mesh is twice as coarse as the others', and neither it nor the phonons' meshes were tested.", "lab_check": "Our Hall coefficients missed their lab check, which was fixed beforehand for equal paths. In 15 nonmagnetic compounds at room temperature, two of them silicides and none an aluminide, the main method's differed from the measured ones by a median 59%, with one sign wrong, and 5 of 14 elements' signs were wrong too. For equal times the compounds' differed by 57%, with no sign wrong. With the phonons' own scattering they differed by 39%, with no sign wrong, in the 14 that gave a value. Most of the measurements are of films or were read off figures, and three doubtful ones were left out. Other studies of three of our worst misses, which we looked for only afterwards, differ from those used by up to tenfold and lie nearer to ours, so these figures may overstate our errors up to twofold.", "series": ["Crystals in P2_13 with 4 Pt, 4 Si and 4 X in the primitive cell: Hall coefficients"], "with_the_phonons'_scattering": "Its phonons weren't calculated, so its stability is unchecked too.", "Hall_coefficient_at_295_K_for_assumed_scattering_1e-10_m3_C": {"r²SCAN": {"equal_mean_free_paths": 9.12, "equal_relaxation_times": 11.6}, "PBEsol": {"equal_mean_free_paths": 8.82, "equal_relaxation_times": 11.6}, "LAK": {"equal_mean_free_paths": 9.44, "equal_relaxation_times": 11.8}, "HSE06": {"equal_mean_free_paths": 9.12, "equal_relaxation_times": 11.6}, "r²SCAN with spin–orbit coupling": {"equal_mean_free_paths": 8.88, "equal_relaxation_times": 10.3}}, "its_mean_for_equal_paths": {"sign": "All 5 methods with a value have it positive, though they share that assumption.", "range_across_methods_1e-10_m3_C": 0.62, "as_percent_of_their_mean_size": 6.8}, "from_that_mean": {"r²SCAN": {"sign": "as of holes", "Hall_density_1e22_per_cm3": 0.685, "Hall_density_per_atom": 0.146, "Hall_mobility_for_each_nm_of_path_cm2_V_s": 2.44}, "PBEsol": {"sign": "as of holes", "Hall_density_1e22_per_cm3": 0.707, "Hall_density_per_atom": 0.151, "Hall_mobility_for_each_nm_of_path_cm2_V_s": 2.38}, "LAK": {"sign": "as of holes", "Hall_density_1e22_per_cm3": 0.661, "Hall_density_per_atom": 0.141, "Hall_mobility_for_each_nm_of_path_cm2_V_s": 2.5}, "HSE06": {"sign": "as of holes", "Hall_density_1e22_per_cm3": 0.684, "Hall_density_per_atom": 0.146, "Hall_mobility_for_each_nm_of_path_cm2_V_s": 2.42}, "r²SCAN with spin–orbit coupling": {"sign": "as of holes", "Hall_density_1e22_per_cm3": 0.703, "Hall_density_per_atom": 0.15, "Hall_mobility_for_each_nm_of_path_cm2_V_s": 2.29}}, "by_band_in_r²SCAN_for_equal_paths": {"about": "The bands near the Fermi level, upwards in energy, but for those with next to no part. Two that a screw axis sticks together on a face of the zone count as one.", "bands": [{"percent_of_the_conductivity": 17.7, "part_of_the_mean_Hall_coefficient_1e-10_m3_C": 6.07}, {"percent_of_the_conductivity": 42.8, "part_of_the_mean_Hall_coefficient_1e-10_m3_C": 9.93}, {"percent_of_the_conductivity": 39.5, "part_of_the_mean_Hall_coefficient_1e-10_m3_C": -6.89}]}, "magnetoresistance": {"about": "The rise of the resistivity in a field, in % and to no finer than 0.001, for equal paths. It depends only on the field times the path. A mean is over fields and currents along x, y and z. These values have no lab check.", "transverse_mean": {"r²SCAN": {"100 T nm": 0.86, "1000 T nm": 39.0}, "PBEsol": {"100 T nm": 0.85, "1000 T nm": 39.0}, "LAK": {"100 T nm": 0.87, "1000 T nm": 40.0}, "HSE06": {"100 T nm": 0.98, "1000 T nm": 41.0}, "r²SCAN with spin–orbit coupling": {"100 T nm": 1.0, "1000 T nm": 40.0}}, "longitudinal_mean": {"r²SCAN": {"100 T nm": 0.38, "1000 T nm": 7.6}, "PBEsol": {"100 T nm": 0.38, "1000 T nm": 7.2}, "LAK": {"100 T nm": 0.38, "1000 T nm": 7.7}, "HSE06": {"100 T nm": 0.51, "1000 T nm": 9.5}, "r²SCAN with spin–orbit coupling": {"100 T nm": 0.36, "1000 T nm": 5.7}}}, "Fermi_surface": {"r²SCAN": {"rho_lambda_1e-16_ohm_m2": 37.3, "mean_speed_1e5_m_s": 6.24, "ballistic_conductance_1e15_S_m2": {"(001)": 0.187, "(110)": 0.202, "(111)": 0.211}}, "PBEsol": {"rho_lambda_1e-16_ohm_m2": 37.0, "mean_speed_1e5_m_s": 5.85, "ballistic_conductance_1e15_S_m2": {"(001)": 0.189, "(110)": 0.204, "(111)": 0.212}}, "LAK": {"rho_lambda_1e-16_ohm_m2": 37.8, "mean_speed_1e5_m_s": 6.35, "ballistic_conductance_1e15_S_m2": {"(001)": 0.184, "(110)": 0.2, "(111)": 0.209}}, "HSE06": {"rho_lambda_1e-16_ohm_m2": 37.7, "mean_speed_1e5_m_s": 7.04, "ballistic_conductance_1e15_S_m2": {"(001)": 0.186, "(110)": 0.2, "(111)": 0.209}}, "r²SCAN with spin–orbit coupling": {"rho_lambda_1e-16_ohm_m2": 38.8, "mean_speed_1e5_m_s": 5.93, "ballistic_conductance_1e15_S_m2": {"(001)": 0.178, "(110)": 0.195, "(111)": 0.204}}}, "at_0_K": {"Hall_coefficient_1e-10_m3_C": {"r²SCAN": {"equal_mean_free_paths": 9.17, "equal_relaxation_times": 11.7}}, "largest_change_of_a_component_with_finer_meshes_and_sheets_in_r²SCAN": {"equal_mean_free_paths": {"1e-10_m3_C": 0.012, "percent_of_the_largest_component": 0.1}, "equal_relaxation_times": {"1e-10_m3_C": 0.019, "percent_of_the_largest_component": 0.2}}}, "copper_calculated_likewise": {"Hall_coefficient_at_295_K_1e-10_m3_C": {"with_the_phonons'_scattering": {"r²SCAN": -0.399, "PBEsol": -0.389, "RPBE": -0.477}, "equal_mean_free_paths": {"r²SCAN": -0.357, "PBEsol": -0.358, "LAK": -0.35, "HSE06": -0.375}, "equal_relaxation_times": {"r²SCAN": -0.452, "PBEsol": -0.453, "LAK": -0.444, "HSE06": -0.472}}, "transverse_magnetoresistance_at_100_T_nm_percent": {"r²SCAN": 0.027, "PBEsol": 0.027, "LAK": 0.027, "HSE06": 0.028}}, "structure_in_r²SCAN": {"conventional_cell": {"lengths_A": [6.3443, 6.3443, 6.3443], "angles_deg": [90.0, 90.0, 90.0]}, "primitive_vectors_A": [[6.3443, 0.0, 0.0], [0.0, 6.3443, 0.0], [0.0, 0.0, 6.3443]], "fractional_sites": [["Ca", 0.1239, 0.1239, 0.1239], ["Ca", 0.3761, 0.8761, 0.6239], ["Ca", 0.8761, 0.6239, 0.3761], ["Ca", 0.6239, 0.3761, 0.8761], ["Pt", 0.8295, 0.8295, 0.8295], ["Pt", 0.6705, 0.1705, 0.3295], ["Pt", 0.1705, 0.3295, 0.6705], ["Pt", 0.3295, 0.6705, 0.1705], ["Si", 0.4172, 0.4172, 0.4172], ["Si", 0.0828, 0.5828, 0.9172], ["Si", 0.5828, 0.9172, 0.0828], ["Si", 0.9172, 0.0828, 0.5828]]}, "run_times": ["r²SCAN relaxation of the crystal, with a search for lower electronic states, in our DFT code (12 atoms): 112 s on 32 vCPUs (AMD EPYC).", "r²SCAN Fermi sheets at 295 K, with their orbits in a magnetic field, in our DFT code (12 atoms): 34 s on 16 vCPUs (AMD EPYC).", "r²SCAN Fermi sheets at 0 K, with their orbits in a magnetic field, in our DFT code, 2 runs (12 atoms): 24 to 54 s each on 16 vCPUs (AMD EPYC).", "PBEsol Fermi sheets at 295 K, with their orbits in a magnetic field, in our DFT code (12 atoms): 54 s on 16 vCPUs (Intel Xeon).", "LAK Fermi sheets at 295 K, with their orbits in a magnetic field, in our DFT code (12 atoms): 66 s on 16 vCPUs (Intel Xeon).", "HSE06 Fermi sheets at 295 K, with their orbits in a magnetic field, in our DFT code (12 atoms): 115 s on 16 vCPUs (Intel Xeon).", "r²SCAN with spin–orbit coupling Fermi sheets at 295 K, with their orbits in a magnetic field, in our DFT code (12 atoms): 144 s on 16 vCPUs (Intel Xeon)."]}